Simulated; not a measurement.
{"formula": "Ra3Ti2S7", "space_group": "I4/mmm", "property": "relaxed structure and formation energy", "method": {"name": "r²SCAN+rVV10", "program": "dft", "known_error": "On compounds with a large volume per atom in our tests, it missed measured formation enthalpies by 0.06 eV per atom and volumes by 1.7% on average."}, "notes": ["A learned potential took the relaxation's first steps, and DFT finished it. No distortion of lower symmetry was looked for, except any that an order of spins or orbitals brings, so the crystal may be unstable against one.", "The values with spin–orbit coupling rest on a further run, with no atom moved. All the others leave it out.", "The hull is built from a list of measured and predicted phases of these elements, in the same method. Most of those were relaxed by a learned potential and then loosely by DFT, which in a few left the potential's cell as it was.", "In our tests the cohesive energies of 22 transition metals missed by 0.4 eV per atom on average, and a compound carries its elements' errors in proportion.", "A label such as Ra1 counts that element's sites, in the structure's order.", "The formation energy is relative to bcc Ra, ω-Ti (lower in r²SCAN+rVV10 than its usual form) and orthorhombic S₈.", "Our list of phases has no other structure of this formula, so none was compared.", "Nearly all the compounds of Ra from which the hull is built are copies of like elements' compounds, so a missing competing phase is likelier than usual.", "Radium has no stable isotope, so this crystal is radioactive."], "caution": "Some of these results are doubtful; see the notes after them.", "structure": {"cell": {"a": 4.823, "c": 25.694}, "sites": [["Ra", "2a", 0, 0, 0], ["Ra", "4e", 0, 0, 0.1818], ["Ti", "4e", 0, 0, 0.403], ["S", "2b", 0, 0, 0.5], ["S", "4e", 0, 0, 0.3081], ["S", "8g", 0, 0.5, 0.0943]], "relaxed_in": "r²SCAN+rVV10", "before_relaxation": {"source": "a guess, made by putting other elements into another crystal's structure, with its cell estimated from like compounds, by learned potentials and a fit to DFT's volumes", "space_group": "I4/mmm", "cell": {"a": 4.878, "c": 25.845}, "sites": [["Ra", "2a", 0, 0, 0], ["Ra", "4e", 0, 0, 0.1805], ["Ti", "4e", 0, 0, 0.4029], ["S", "2b", 0, 0, 0.5], ["S", "4e", 0, 0, 0.3086], ["S", "8g", 0, 0.5, 0.0948]]}}, "values": {"formation_energy_eV_per_atom": -1.998, "energy_above_hull_meV_per_atom": 42, "cohesive_energy_eV_per_atom": 5.03, "band_gap_eV": 0.15, "gap_is_direct": false, "least_direct_gap_eV": 0.34, "density_g_per_cm3": 5.55, "volume_Å3_per_atom": 24.9, "magnetic_order": "none", "formation_energy_with_spin_orbit_eV_per_atom": -1.997, "band_gap_with_spin_orbit_eV": 0.15, "least_direct_gap_with_spin_orbit_eV": 0.24, "dimensions_of_bonding": 3, "is_polar": false, "nearest_neighbours_Å": {"Ti–S": 2.41, "Ra–S": 3.25}, "neighbours": {"Ra1": "12 S (4 at 3.41 and 8 at 3.42 Å) [RaS₁₂ cuboctahedron]", "Ra2": "9 S (1 at 3.25, 4 at 3.30 and 4 at 3.42 Å)", "Ti": "6 S (4 at 2.41, 1 at 2.44 and 1 at 2.49 Å) [TiS₆ octahedron]", "S1": "2 Ti at 2.49 Å (180° apart) and 4 Ra at 3.41 Å", "S2": "1 Ti at 2.44 Å and 5 Ra (1 at 3.25 and 4 at 3.42 Å)", "S3": "2 Ti at 2.41 Å (177° apart) and 4 Ra (2 at 3.30 and 2 at 3.42 Å)"}, "lowest_mixture_of_other_formulas": [{"formula": "Ra2TiS4", "space_group": "Pnma", "share_of_atoms": 0.583, "formation_energy_eV_per_atom": -2.095, "structure_is_by_analogy": true}, {"formula": "RaTiS3", "space_group": "Cc", "share_of_atoms": 0.417, "formation_energy_eV_per_atom": -1.964, "structure_is_by_analogy": true}], "energy_above_that_mixture_meV_per_atom": 42}, "notes_on_the_results": {"notes": ["With a gap as narrow as this crystal's, r²SCAN+rVV10 can put the wrong valley lowest, as it does in Ge.", "Through its 12 S, Ra1 shares faces with 6 Ra and 8 Ti, and corners with 12 Ra. Through its 9 S, Ra2 shares faces with 5 Ra and 4 Ti, edges with 4 Ra, and corners with 8 Ra and 1 Ti. Through its 6 S, Ti shares faces with 8 Ra, and corners with 1 Ra and 5 Ti (Ti–S–Ti 177 to 180°).", "The relaxed crystal is itself among the listed phases, one built by analogy with a form of Ba₃Zr₂S₇.", "No moments survive from a start with parallel spins.", "The band gap is indirect, from the zone-boundary point k = (0.5, 0.5, 0.5) to Γ. The least direct gap lies at Γ. Here k is in the reciprocal axes of the conventional cell.", "Spin–orbit coupling changes the gap by at most a third, and on average narrows the direct gaps by under a third of the least one, so the bands are taken not to be inverted by it.", "In r²SCAN+rVV10, a gap as narrow as this crystal's is often half the real one, or less."]}, "run_times": {"relaxation_and_ground_state": ["The learned potential PET-MAD, first guess at the structure, which DFT may not use (12 atoms): 10 s on 4 vCPUs (AMD EPYC).", "r²SCAN+rVV10 single point, 6 runs (12 atoms): from 23 s (49 k-points, light settings) to 89 s (49 k-points, spin-polarised) on 4 vCPUs (Intel Xeon), summing to 5.0 min.", "r²SCAN+rVV10 relaxation (12 atoms, 72 k-points, 6 steps): 42 s on 16 vCPUs (Intel Xeon).", "r²SCAN+rVV10 single point with band energies (12 atoms, 100 k-points, bands at 60 k-points): 17 s on 16 vCPUs (Intel Xeon).", "r²SCAN+rVV10 single point with band energies, 2 runs (12 atoms, 100 k-points): 30 s (bands at 6 k-points) and 43 s (bands at 15 k-points) on 4 vCPUs (Intel Xeon).", "r²SCAN+rVV10+SOC single point with band energies, 2 runs (12 atoms, 49 k-points): 56 s (bands at 9 k-points) and 2.9 min (with a search for the band edges over many further k-points) on 16 vCPUs (Intel Xeon).", "Together these used 1.7 vCPU-hours."]}}